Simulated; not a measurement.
{"formula": "BiP", "space_group": "C2/m", "property": "relaxed structure and formation energy", "method": {"name": "r²SCAN+rVV10", "program": "our DFT code"}, "notes": ["The values with spin–orbit coupling rest on a further run, with no atom moved. All the others leave it out. In our tests on six compounds, our DFT code and VASP differed by 0.01 eV per atom on average in the coupling's effect on the formation energy.", "The hull is built from a list of measured and predicted phases of these elements, in the same method. Most of those were relaxed by a learned potential and then loosely by DFT, which in a few left the potential's cell as it was.", "Without spin–orbit coupling, which lowers free atoms of Tl, Pb, Bi and Po, the cohesive energy is too high.", "The states at the Fermi level are averaged over about 0.1 eV."], "structure": {"cell": {"a": 12.719, "b": 3.267, "c": 5.579, "beta": 104.54}, "sites": [["Bi", "4i", 0.1203, 0, 0.4568], ["P", "4i", 0.1901, 0, 0.9692]], "relaxed_in": "r²SCAN+rVV10", "before_relaxation": {"source": "a calculated one from the Alexandria database", "space_group": "P-1", "cell": {"a": 3.29, "b": 5.609, "c": 6.699, "alpha": 99.93, "beta": 103.22, "gamma": 90.32}, "sites": [["Bi", "2i", 0.1223, 0.4732, 0.2482], ["P", "2i", 0.196, 0.9812, 0.3847]]}}, "values": {"formation_energy_eV_per_atom": 0.077, "energy_above_hull_meV_per_atom": 77, "cohesive_energy_eV_per_atom": 2.97, "band_gap_eV": 0.0, "states_at_fermi_level_per_eV_per_atom": 0.31, "unenhanced_sommerfeld_coefficient_mJ_per_K2_per_mol_of_atoms": 0.74, "density_g_per_cm3": 7.1, "volume_Å3_per_atom": 28.05, "magnetic_order": "none", "formation_energy_with_spin_orbit_eV_per_atom": 0.093, "band_gap_with_spin_orbit_eV": 0.0, "states_at_fermi_level_with_spin_orbit_per_eV_per_atom": 0.32, "dimensions_of_bonding": 3, "is_polar": false, "nearest_neighbours_Å": {"P–P": 2.2, "Bi–P": 2.77}, "neighbours": {"Bi": "2 P at 2.77 and 3.07 Å and 3 Bi (1 at 3.22 and 2 at 3.27 Å)", "P": "2 P at 2.20 Å (96° apart) and 2 Bi at 2.77 and 3.07 Å"}, "lowest_mixture_of_other_formulas": [{"formula": "Bi", "share_of_atoms": 0.5}, {"formula": "P", "share_of_atoms": 0.5}], "energy_above_that_mixture_meV_per_atom": 77}, "notes_on_the_results": {"notes": ["DFT reaches this structure both by itself and after a learned potential has taken the relaxation's first steps. No distortion of lower symmetry was looked for, except any that an order of spins or orbitals brings, so the crystal may be unstable against one.", "The crystal's relaxation began in space group P-1 with 4 atoms in the primitive cell, and ended within 0.03 Å of the higher symmetry of space group C2/m.", "The formation energy is relative to rhombohedral Bi and black P (measured enthalpies usually start from red P or else from white P, which lies higher).", "Another structure of this formula, one built by analogy with a form of BiSb, in space group R3m, lies 15 meV per atom below the crystal. That structure has a formation energy of 0.062 eV per atom and 25.7 Å³ per atom, and is listed with 2 atoms in its primitive cell. On its own mesh of k-points, that structure's gap is 0.5 eV in r²SCAN+rVV10 (a full calculation, which looks between those k-points, may find it up to 1 eV narrower, or closed).", "No moments survive from a start with parallel spins."], "on_the_method": {"known_error": "On compounds with a large volume per atom in our tests, it missed measured formation enthalpies by 0.06 eV per atom and volumes by 1.7% on average. Its competing phases and elements may have used any of our builds. Put on one zero, their energies agreed within 0.13 meV per atom in nine of ten, but about one magnetic run in fifty ended in another state."}}, "run_times": {"relaxation_and_ground_state": ["The learned potential PET-MAD, first guess at the structure, which DFT may not use (4 atoms): 11 s on 4 vCPUs (AMD EPYC).", "Our DFT code, r²SCAN+rVV10 single point, 3 runs (4 atoms): from 9 s (84 k-points, spin-polarised) to 13 s (320 k-points, light settings) on 4 vCPUs (AMD EPYC), summing to 32 s.", "Our DFT code, r²SCAN+rVV10 single point (4 atoms, 320 k-points, spin-polarised, light settings): 10 s on 16 vCPUs (AMD EPYC).", "Our DFT code, r²SCAN+rVV10 relaxation, 4 runs (4 atoms): from 7 s (144 k-points, 6 steps) to 51 s (2,160 k-points, 8 steps) on 16 vCPUs (AMD EPYC), summing to 82 s.", "Our DFT code, r²SCAN+rVV10 single point with band energies (4 atoms, 420 k-points, bands at 934 k-points): 9 s on 16 vCPUs (AMD EPYC).", "Our DFT code, r²SCAN+rVV10 single point with density of states (4 atoms, 1,458 k-points): 24 s on 16 vCPUs (AMD EPYC).", "Our DFT code, r²SCAN+rVV10+SOC single point with density of states (4 atoms, 1,458 k-points): 44 s on 16 vCPUs (AMD EPYC).", "Together these used 48 vCPU-minutes."]}}